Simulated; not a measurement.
{"title": "Co-reactant's ligand exchange, on hydroxylated β-Ga₂O₃(010), with 5.8 terminal OH and 5.8 bridging OH per nm²: first InCl₃ monomer binds at O–H and loses Cl as HCl; and in this step H₂O replaces the grafted group's Cl with OH, releasing HCl", "sort": "co-reactant's ligand exchange", "process": "Steps of this sort occur in a co-reactant's half-cycle of atomic layer deposition. These molecules and this surface are one of many combinations that were calculated for comparison, and need not be a working process.", "equation": "O–InCl₂* + H₂O → O–InCl(OH)* + HCl", "notation": "A star marks what is bound to the surface. The atoms before a grafted atom count the surface's hydrogens that its ligands have taken, and it may be bonded to more.", "surface": "hydroxylated β-Ga₂O₃(010), with 5.8 terminal OH and 5.8 bridging OH per nm², carrying the product of O–H* + InCl₃ → O–InCl₂* + HCl. Its In atom is bonded to one O and two OH of the face's own", "molecules": ["InCl₃, indium trichloride", "H₂O, water", "HCl, hydrogen chloride"], "series": [{"series": "on several surfaces: first InCl₃ monomer binds at X–H and loses Cl as HCl; and in this step H₂O replaces the grafted group's Cl with OH, releasing HCl", "what_changes": "the surface", "here": "hydroxylated β-Ga₂O₃(010), with 5.8 terminal OH and 5.8 bridging OH per nm²"}, {"series": "on hydroxylated β-Ga₂O₃(010), with 5.8 terminal OH and 5.8 bridging OH per nm²: first MCl₃ binds at O–H and loses Cl as HCl; and in this step H₂O replaces the grafted group's Cl with OH, releasing HCl", "what_changes": "the central atom M", "here": "In"}, {"series": "on hydroxylated β-Ga₂O₃(010), with 5.8 terminal OH and 5.8 bridging OH per nm²: first InL₃ binds at O–H and loses L as HL; and in this step H₂O replaces the grafted group's L with OH, releasing HL", "what_changes": "the ligand L", "here": "Cl"}], "method": {"slab": "The slab was cut from the bulk crystal, with 6 planes, of which the lowest 2 are held. Water was split on it, at places that were sought with the learned potential PET-MAD and ranked in r²SCAN+rVV10. Its back has the same ending, which is held too. The cell has r²SCAN+rVV10's own lattice constants. For this record DFT relaxed all but the 64 held atoms of the slab's 170 (Ga₄₈InH₃₁O₈₈Cl₂), in a periodic cell of 11.59 by 12.21 Å at 104° (1.37 nm²) that is 27.5 Å high.", "dft": "Plane-wave PAW DFT in our DFT code, with a cutoff of 540 eV (around which the plane waves fade out), the Γ point alone, Gaussian smearing of 0.01 eV and a dipole correction. Each gas is one molecule in a box, at the same cutoff. Structures were converged on r²SCAN+rVV10's own forces, to 0.03 eV/Å unless a doubt says otherwise, by our optimiser, in which a learned potential only chooses the next point. Each energy is then a single point with a search for lower electronic states, magnetic ones included. The values in HSE06-D3(BJ), rev-vdW-DF2, RPBE and ωB97M-V are such single points on r²SCAN+rVV10's structures, and not those methods' own minima or saddles. RPBE has no dispersion term, so can put a state that dispersion binds, as it does a large adsorbed molecule, far too high.", "search": "Paths were searched with the potential PET-MAD (PET-MAD-S 1.6, learned from r²SCAN without spin), with D3(BJ) added. From 6 choices of reacting atoms it relaxed 199 poses with the bonds half made, tried to climb from 32 of them to saddles, and drove the bonds from 20 other starts, and found 10 paths, repeats included. The choices were of these sorts: at the grafted In, with the molecule's hydrogen going straight to the Cl; at the grafted In, with the molecule's proton passed on by an OH bonded to two Ga; at the grafted In, with the molecule's proton passed on by an OH bonded to one Ga; at the grafted In, with the molecule's proton passed on by an OH bonded to one Ga and one In. A second learned potential made 151 further searches for saddles and relaxed 200 poses of the adsorbed gas. The path that is given began as the second potential's proposal. 6 of the lowest paths were then tried in DFT. The record gives one that runs downhill from the gas if there is one, and otherwise the lowest, preferring those without side reactions. Each saddle has a negative curvature in DFT, and was followed down on both sides. A lower path, or another reaction altogether, may exist. Any barrier between the gas and the path's start wasn't searched for in DFT.", "zero_point_terms": "They are harmonic, from the vibrations of 19 atoms at and around the reacting bonds, with all the others held. Each is for r²SCAN+rVV10's own states, and needn't suit a method whose value is between others.", "warnings": "The optimiser's points go through the program's interface for dynamics, which can warn of a trajectory's energy whenever the search jumps to an unrelated structure. A real change of electronic state at a given structure shows against its single point, and is then listed as a doubt."}, "known_errors": ["This sort of step missed our check against measurements. Against 4 measured apparent activation energies, of silanes with silica's OH and of water with Al–CH₃, with zero-point terms added, r²SCAN+rVV10 was off by 0.27 eV on average (31% of their mean size), and too low in 2. On the same structures the error was 0.26 eV (30%) in HSE06-D3(BJ), 0.28 eV (33%) in rev-vdW-DF2, 0.48 eV (56%) in RPBE. Of 5 differences over 0.3 eV between those cases, r²SCAN+rVV10 had the right sign in 3, and was off by 0.45 eV (55%) on average. One reference was measured in supercritical CO₂, and one is our slope through two measured rates. No barrier of a metal precursor, or on a nitride, was checked. As a rough test of energies, one molecule's ligand exchanges in r²SCAN+rVV10 released this share of a whole cycle's measured heat, which includes the film's condensation: 72% for Al₂O₃.", "In 97 random steps of this kind, searched with one potential, a second search with twice the tries found a path more than 0.1 eV lower, or one with no barrier, in 16, where barriers averaged 0.9 eV. Three slower ones hadn't ended, and neither search can find a mechanism that wasn't among its routes.", "On our structures, mostly of non-metals, VASP's single points repeated 133 of r²SCAN+rVV10's barriers to 0.008 eV on average (1% of their mean size), and 159 reaction energies to 0.012 eV (1%). A finer k-mesh moved such values by under 0.01 eV on average (under 1%), and by 0.17 eV at most.", "Energies are electronic ones, extrapolated to no smearing, with no zero-point, thermal or entropy terms and no spin–orbit coupling. They hold for this slab and coverage, and the slab's size wasn't varied for this case."], "doubts": ["Some of these results are doubtful; see the notes after them."], "reacting_bonds": {"site_and_mechanism": "at the grafted In, with the molecule's hydrogen going straight to the Cl", "bonds_to_form": ["H172–Cl169", "In168–O171"], "bonds_to_break": ["O171–H172"], "bonds_free_to_break_or_stay": ["Ga126–Cl169", "In168–Cl169"]}, "outcome": "One saddle was found on the path. The path's largest rise is from the adsorbed complex to the products apart.", "values": [{"quantity": "barrier", "definition": "The energy of the saddle less that of the adsorbed complex. The path itself starts 0.19 eV above the latter, and no barrier between those two was calculated.", "eV": {"r²SCAN+rVV10": 1.09, "HSE06-D3(BJ)": 1.18, "rev-vdW-DF2": 1.01, "RPBE": 0.87, "ωB97M-V": 1.2}, "agreement": "The slab's 4 methods with dispersion span 0.19 eV, or 17% of r²SCAN+rVV10's value.", "zero_point_term_to_add_eV": {"r²SCAN+rVV10": -0.13}}, {"quantity": "saddle's energy from the gas", "definition": "The energy of the saddle less that of the reactants apart. It's negative where the saddle lies below the gas's level.", "eV": {"r²SCAN+rVV10": 0.18, "HSE06-D3(BJ)": 0.4, "rev-vdW-DF2": 0.27, "RPBE": 0.74, "ωB97M-V": 0.37}, "agreement": "The slab's 4 methods with dispersion agree on the sign, and span 0.22 eV, or 122% of r²SCAN+rVV10's value. RPBE, without dispersion, has the same sign as r²SCAN+rVV10.", "zero_point_term_to_add_eV": {"r²SCAN+rVV10": -0.01}}, {"quantity": "reverse barrier", "definition": "The energy of the saddle less that of the path's end.", "eV": {"r²SCAN+rVV10": 0.17, "HSE06-D3(BJ)": 0.23, "rev-vdW-DF2": 0.24, "RPBE": 0.25, "ωB97M-V": 0.19}, "agreement": "The slab's 4 methods with dispersion span 0.07 eV, or 41% of r²SCAN+rVV10's value.", "zero_point_term_to_add_eV": {"r²SCAN+rVV10": -0.04}}, {"quantity": "largest rise", "definition": "Each method's own largest rise from one state to a later one, between the reactants and the products, among the states that it calculated. In r²SCAN+rVV10 it's from the adsorbed complex to the products apart.", "eV": {"r²SCAN+rVV10": 1.29, "HSE06-D3(BJ)": 1.3, "rev-vdW-DF2": 1.12, "RPBE": 0.87, "ωB97M-V": 1.24}, "agreement": "The slab's 4 methods with dispersion span 0.18 eV, or 14% of r²SCAN+rVV10's value.", "zero_point_term_to_add_eV": {"r²SCAN+rVV10": -0.16}}, {"quantity": "adsorption energy", "definition": "The energy of the adsorbed complex less that of the reactants apart. It's negative where the gas binds, before it reacts. Only places near the reacting sites were searched.", "eV": {"r²SCAN+rVV10": -0.91, "HSE06-D3(BJ)": -0.78, "rev-vdW-DF2": -0.74, "RPBE": -0.13, "ωB97M-V": -0.83}, "agreement": "The slab's 4 methods with dispersion agree on the sign, and span 0.17 eV, or 19% of r²SCAN+rVV10's value. RPBE, without dispersion, has the same sign as r²SCAN+rVV10.", "zero_point_term_to_add_eV": {"r²SCAN+rVV10": 0.12}}, {"quantity": "reaction energy", "definition": "The energy of the products apart less that of the reactants apart. It's negative where the step releases energy. The surface after was relaxed from this path's end, and may not be in its lowest form.", "eV": {"r²SCAN+rVV10": 0.38, "HSE06-D3(BJ)": 0.52, "rev-vdW-DF2": 0.38, "RPBE": 0.39, "ωB97M-V": 0.41}, "agreement": "The slab's 4 methods with dispersion agree on the sign, and span 0.14 eV, or 37% of r²SCAN+rVV10's value. RPBE, without dispersion, has the same sign as r²SCAN+rVV10.", "zero_point_term_to_add_eV": {"r²SCAN+rVV10": -0.04}}, {"quantity": "reaction energy before anything leaves", "definition": "The energy of the path's end less that of the reactants apart.", "eV": {"r²SCAN+rVV10": 0.01, "HSE06-D3(BJ)": 0.17, "rev-vdW-DF2": 0.03, "RPBE": 0.48, "ωB97M-V": 0.18}, "agreement": "The slab's 4 methods with dispersion agree on the sign, and span 0.17 eV.", "zero_point_term_to_add_eV": {"r²SCAN+rVV10": 0.03}}, {"quantity": "desorption energy of what leaves", "definition": "The energy of the products apart less that of the path's end. It includes the surface's relaxation afterwards, and no barrier to it was searched for.", "eV": {"r²SCAN+rVV10": 0.37, "HSE06-D3(BJ)": 0.35, "rev-vdW-DF2": 0.35, "RPBE": -0.1, "ωB97M-V": 0.24}, "agreement": "The slab's 4 methods with dispersion agree on the sign, and span 0.13 eV, or 35% of r²SCAN+rVV10's value. RPBE, without dispersion, has the opposite sign to r²SCAN+rVV10.", "zero_point_term_to_add_eV": {"r²SCAN+rVV10": -0.07}}], "rate_constants": {"about": "log₁₀ of rates in s⁻¹ over one saddle at one site, by harmonic transition-state theory. Each takes its method's energies, and r²SCAN+rVV10's quantum vibrations of the atoms that the zero-point terms cover, with those under 50 cm⁻¹ raised to that. The spread is that of the methods with dispersion. It isn't the whole error, since tunnelling, other paths, anharmonic motion and the other atoms' entropy are left out. None is given where a barrier is too low for the theory, or from a molecule that the method binds by under 3kT. They haven't been checked against measurements, and aren't rates of growth or etching.", "tables": [{"of": "From the gas over the saddle. It's for a free site and an ideal gas at 1 Torr, and holds while adsorbed molecules mostly desorb again. None is given where they would mostly fill the site. The products lie above this saddle, so the whole step can be far slower.", "rates": [{"celsius": 100, "log10_per_second": {"r²SCAN+rVV10": null, "HSE06-D3(BJ)": -3.3, "rev-vdW-DF2": -1.5, "RPBE": -7.8, "ωB97M-V": -2.9}}, {"celsius": 200, "log10_per_second": {"r²SCAN+rVV10": 0.0, "HSE06-D3(BJ)": -2.3, "rev-vdW-DF2": -0.9, "RPBE": -5.9, "ωB97M-V": -1.9}, "spread_in_decades": 2.3}, {"celsius": 300, "log10_per_second": {"r²SCAN+rVV10": 0.3, "HSE06-D3(BJ)": -1.6, "rev-vdW-DF2": -0.5, "RPBE": -4.6, "ωB97M-V": -1.3}, "spread_in_decades": 1.9}, {"celsius": 400, "log10_per_second": {"r²SCAN+rVV10": 0.5, "HSE06-D3(BJ)": -1.1, "rev-vdW-DF2": -0.1, "RPBE": -3.6, "ωB97M-V": -0.9}, "spread_in_decades": 1.6}]}, {"of": "From the adsorbed complex over the saddle. The molecule can desorb instead, so this doesn't rank gases by how readily they react. The products lie above this saddle, so the whole step can be far slower.", "rates": [{"celsius": 100, "log10_per_second": {"r²SCAN+rVV10": -0.4, "HSE06-D3(BJ)": -1.6, "rev-vdW-DF2": 0.7, "RPBE": null, "ωB97M-V": -1.8}, "spread_in_decades": 2.5}, {"celsius": 200, "log10_per_second": {"r²SCAN+rVV10": 2.3, "HSE06-D3(BJ)": 1.4, "rev-vdW-DF2": 3.3, "RPBE": null, "ωB97M-V": 1.2}, "spread_in_decades": 2.1}, {"celsius": 300, "log10_per_second": {"r²SCAN+rVV10": 4.1, "HSE06-D3(BJ)": 3.4, "rev-vdW-DF2": 4.9, "RPBE": null, "ωB97M-V": 3.2}, "spread_in_decades": 1.7}, {"celsius": 400, "log10_per_second": {"r²SCAN+rVV10": 5.4, "HSE06-D3(BJ)": 4.8, "rev-vdW-DF2": 6.1, "RPBE": null, "ωB97M-V": 4.6}, "spread_in_decades": 1.5}]}, {"of": "Backwards from the path's end over the saddle. The molecule can desorb instead, so this doesn't rank gases by how readily they react.", "rates": [{"celsius": 100, "log10_per_second": {"r²SCAN+rVV10": 10.4, "HSE06-D3(BJ)": 9.5, "rev-vdW-DF2": 9.4, "RPBE": null, "ωB97M-V": 10.1}, "spread_in_decades": 1.0}, {"celsius": 200, "log10_per_second": {"r²SCAN+rVV10": 10.8, "HSE06-D3(BJ)": 10.1, "rev-vdW-DF2": 10.1, "RPBE": null, "ωB97M-V": 10.6}, "spread_in_decades": 0.7}, {"celsius": 300, "log10_per_second": {"r²SCAN+rVV10": 11.0, "HSE06-D3(BJ)": 10.5, "rev-vdW-DF2": 10.5, "RPBE": null, "ωB97M-V": 10.9}, "spread_in_decades": 0.5}, {"celsius": 400, "log10_per_second": {"r²SCAN+rVV10": 11.2, "HSE06-D3(BJ)": 10.8, "rev-vdW-DF2": 10.7, "RPBE": null, "ωB97M-V": null}}]}]}, "notes": ["A separate search over sites and conformers found no product of this equation alone that lies more than 0.05 eV below this path's."], "states": {"about": "All of these are r²SCAN+rVV10's, unless a key names another method. An atom's number is its place in the cell, and a bonded neighbour is any atom within about 1.3 times the sum of the covalent radii, which at a saddle can be a mere contact. Energies count from the surface before the step, with any arriving gas far away. An imaginary wavenumber is from DFT's curvature along a direction that the optimiser's model gave, so its size is a lower limit. Stiff vibrations are the harmonic ones above 1300 cm⁻¹, of the atoms around the reacting bonds alone. A slab's gap and edges are those of the whole thin slab at its k-points, surface states and underside included, so they aren't the material's own. Where a molecule has no bound empty level, its LUMO is a state of its box. The dipole is the whole cell's, and is positive where its positive end is on top.", "in_order": [{"state": "the surface before the step", "is": "a minimum", "lengths_Å": {"Ga126–Cl169": 2.6, "In168–Cl169": 2.49}, "stiff_vibrations_per_cm": [3070, 3813, 3821, 3837], "bonded_neighbours_Å": {"Ga126": "O131 1.90, O153 1.92, O106 1.93, O138 1.96, O114 2.08, Cl169 2.60", "In168": "O135 2.10, O152 2.14, O154 2.15, Cl170 2.35, Cl169 2.49", "Cl169": "In168 2.49, Ga126 2.60"}, "bader_charges_e": {"Ga126": 2.0, "In168": 1.9, "Cl169": -0.65}, "gap_eV": {"r²SCAN+rVV10": 3.47, "HSE06-D3(BJ)": 4.64}, "band_edges_from_the_vacuum_eV": {"r²SCAN+rVV10": {"highest_filled": -7.6, "lowest_empty": -4.13}, "HSE06-D3(BJ)": {"highest_filled": -8.41, "lowest_empty": -3.78}}, "dipole_e_Å": -0.56}, {"state": "the arriving gas", "is": "a molecule of H₂O", "lengths_Å": {"O171–H172": 0.96}, "stiff_vibrations_per_cm": [1642, 3811, 3913], "bonded_neighbours_Å": {"O171": "H172 0.96, H173 0.96", "H172": "O171 0.96"}, "bader_charges_e": {"O171": -1.13, "H172": 0.57}, "homo_lumo_gap_eV": {"r²SCAN+rVV10": 7.22, "HSE06-D3(BJ)": 7.97}}, {"state": "the adsorbed complex", "is": "a minimum off the path, the lowest that was found with the gas whole, which may lie at another site", "energy_eV": -0.91, "lengths_Å": {"O171–H172": 0.98, "O171–Ga128": 2.15, "H172–O139": 1.82}, "stiff_vibrations_per_cm": [1627, 2868, 3398, 3800, 3816, 3826, 3827], "bonded_neighbours_Å": {"Ga128": "O155 1.87, O130 1.90, O108 1.93, O136 1.99, O111 2.09, O171 2.15", "O139": "H150 1.00, Ga144 1.90, Ga119 2.04", "O171": "H173 0.96, H172 0.98, Ga128 2.15", "H172": "O171 0.98"}, "bader_charges_e": {"Ga128": 2.03, "O139": -1.3, "O171": -1.21, "H172": 0.64, "sum over the atoms from the gas": 0.04}, "gap_eV": {"r²SCAN+rVV10": 3.49, "HSE06-D3(BJ)": 4.71}, "dipole_e_Å": -0.41, "other_bonds_since_the_reactants": "Ga128–O171 formed"}, {"state": "the path's start", "is": "a minimum", "energy_eV": -0.72, "lengths_Å": {"H172–Cl169": 2.09, "In168–O171": 3.77, "O171–H172": 0.98, "Ga126–Cl169": 4.69, "In168–Cl169": 2.41}, "other_bonds_since_the_reactants": "Ga126–O171 and O137–In168 formed"}, {"state": "the saddle", "is": "a saddle", "energy_eV": 0.18, "lengths_Å": {"H172–Cl169": 1.39, "In168–O171": 2.25, "O171–H172": 1.47, "Ga126–Cl169": 4.04, "In168–Cl169": 3.07}, "angles_deg": {"O171–H172–Cl169": 161, "Ga126–Cl169–H172": 27, "In168–Cl169–H172": 54, "H172–O171–In168": 82, "Cl169–In168–O171": 62}, "imaginary_wavenumber_per_cm": 78, "stiff_vibrations_per_cm": [1616, 3036, 3758, 3797, 3824, 3836], "bonded_neighbours_Å": {"Ga126": "O131 1.92, O153 1.93, O106 1.96, O138 1.97, O171 2.07, O114 2.09", "In168": "O135 2.08, O152 2.16, O154 2.17, O171 2.25, Cl170 2.36", "Cl169": "H172 1.39", "O171": "H173 0.97, Ga126 2.07, In168 2.25", "H172": "Cl169 1.39"}, "bader_charges_e": {"Ga126": 2.05, "In168": 1.94, "Cl169": -0.51, "O171": -1.22, "H172": 0.44}, "gap_eV": {"r²SCAN+rVV10": 3.47, "HSE06-D3(BJ)": 4.51}, "dipole_e_Å": -0.5}, {"state": "the path's end", "is": "a minimum", "energy_eV": 0.01, "lengths_Å": {"H172–Cl169": 1.33, "In168–O171": 2.16, "O171–H172": 1.67, "Ga126–Cl169": 3.86, "In168–Cl169": 4.48}, "stiff_vibrations_per_cm": [2216, 3039, 3519, 3714, 3809, 3850], "bonded_neighbours_Å": {"Ga126": "O153 1.92, O131 1.93, O106 1.97, O138 1.99, O171 2.03, O114 2.12", "In168": "O135 2.08, O171 2.16, O152 2.17, O154 2.17, Cl170 2.33", "Cl169": "H172 1.33", "O171": "H173 0.98, Ga126 2.03, In168 2.16", "H172": "Cl169 1.33"}, "bader_charges_e": {"Ga126": 2.04, "In168": 1.94, "Cl169": -0.45, "O171": -1.25, "H172": 0.41}, "gap_eV": {"r²SCAN+rVV10": 3.47, "HSE06-D3(BJ)": 4.68}, "dipole_e_Å": -0.6, "other_bonds_since_the_reactants": "Ga126–O171 formed"}, {"state": "the surface after the step", "is": "a minimum", "lengths_Å": {"In168–O171": 2.12}, "stiff_vibrations_per_cm": [3094, 3806, 3811, 3826, 3853], "bonded_neighbours_Å": {"Ga126": "O131 1.93, O153 1.94, O171 1.97, O106 1.97, O138 1.99, O114 2.11", "In168": "O135 2.07, O171 2.12, O152 2.17, O154 2.18, Cl170 2.35", "O171": "H173 0.96, Ga126 1.97, In168 2.12"}, "bader_charges_e": {"Ga126": 2.05, "In168": 1.95, "O171": -1.25}, "gap_eV": {"r²SCAN+rVV10": 3.46, "HSE06-D3(BJ)": 4.68}, "band_edges_from_the_vacuum_eV": {"r²SCAN+rVV10": {"highest_filled": -7.34, "lowest_empty": -3.87}, "HSE06-D3(BJ)": {"highest_filled": -8.19, "lowest_empty": -3.51}}, "dipole_e_Å": -0.35, "other_bonds_since_the_reactants": "Ga126–O171 formed"}, {"state": "the leaving gas", "is": "a molecule of HCl", "lengths_Å": {"H172–Cl169": 1.28}, "stiff_vibrations_per_cm": [2971], "bonded_neighbours_Å": {"Cl169": "H172 1.28", "H172": "Cl169 1.28"}, "bader_charges_e": {"Cl169": -0.29, "H172": 0.29}, "homo_lumo_gap_eV": {"r²SCAN+rVV10": 7.77, "HSE06-D3(BJ)": 8.29}}]}, "structures": {"about": "Positions in Å of the reacting groups and the atoms that hold them, with the vacuum along +z. The slab is periodic in its plane, so two bonded atoms may be printed a cell apart. The minima and saddles are r²SCAN+rVV10's.", "the path's start": "O106 9.99 4.07 14.09; O114 7.37 3.94 14.20; Ga126 8.85 4.01 15.67; O131 8.61 2.11 15.54; O135 5.63 6.02 15.75; O137 2.81 5.90 15.69; O138 8.62 5.97 15.70; O152 4.09 3.93 17.09; O153 10.40 4.06 16.81; O154 4.65 8.04 17.15; In168 4.41 5.98 17.62; Cl169 6.29 5.90 19.12; Cl170 2.33 6.05 18.81; O171 7.50 3.87 17.19; H172 7.17 4.65 17.68; H173 6.73 3.34 16.92", "the saddle": "O106 9.99 4.05 14.11; O114 7.41 3.91 14.17; Ga126 8.84 4.04 15.70; O131 8.58 2.14 15.62; O135 5.77 5.92 15.61; O137 2.76 5.89 15.66; O138 8.66 6.00 15.70; O152 4.11 4.06 17.09; O153 10.41 4.08 16.82; O154 5.37 7.56 17.41; In168 5.69 5.43 17.63; Cl169 8.30 6.25 19.03; Cl170 5.19 4.86 19.86; O171 7.52 4.17 17.29; H172 8.11 5.11 18.24; H173 7.43 3.29 17.69", "the path's end": "O106 9.98 4.09 14.11; O114 7.40 3.90 14.15; Ga126 8.83 4.03 15.70; O131 8.62 2.12 15.56; O135 5.70 5.93 15.56; O137 2.76 5.90 15.67; O138 8.61 6.01 15.73; O152 4.14 4.11 17.15; O153 10.40 4.09 16.81; O154 5.64 7.56 17.38; In168 5.83 5.41 17.57; Cl169 8.92 2.67 19.32; Cl170 5.85 5.31 19.90; O171 7.37 3.97 17.11; H172 8.13 3.26 18.41; H173 6.85 3.20 16.80"}, "notes_on_the_results": {"doubts": ["In the adsorbed complex, from which the barrier counts, the gas is bonded to Ga128 and not to the reacting site. It binds there by 0.91 eV in r²SCAN+rVV10, so much of that value may be its release, and not the reaction's own barrier."]}, "run_times": ["search for the lowest product with the learned potential PET-MAD and D3(BJ), 2 runs (172 to 173 atoms): 644 to 829 s each on 16 vCPUs (AMD EPYC).", "first guesses at the step's saddles with the learned potential PET-MAD and D3(BJ), 2 runs (172 to 173 atoms): 408 to 794 s each on 16 vCPUs (AMD EPYC, Intel Xeon).", "relaxations with a learned potential, and not DFT, 3 runs (170 to 173 atoms): 37 to 45 s each on one shared H100.", "checks of the proposed structures with the learned potential PET-MAD and D3(BJ), 3 runs (172 to 173 atoms): 37 to 179 s each on 8 vCPUs (AMD EPYC, Intel Xeon).", "r²SCAN+rVV10 relaxation in our DFT code, with the learned potential PET-MAD choosing the steps, 15 runs (168 to 173 atoms): 39 to 154 s each on 16 vCPUs (AMD EPYC, Intel Xeon).", "r²SCAN+rVV10 single point in our DFT code, with a search for lower electronic states, 18 runs (168 to 173 atoms): 55 to 176 s each on 16 vCPUs (AMD EPYC, AMD EPYC 9755, Intel Xeon, Intel Xeon 6975P-C).", "r²SCAN+rVV10 relaxation of a molecule in our DFT code, with the learned potential PET-MAD choosing the steps, 3 runs (2 to 4 atoms): 12 to 45 s each on 8 vCPUs (AMD EPYC, Intel Xeon).", "r²SCAN+rVV10 single point of a molecule in our DFT code, with a search for lower electronic states, 3 runs (2 to 4 atoms): 15 to 51 s each on 8 vCPUs (AMD EPYC, AMD EPYC 9755, Intel Xeon).", "search for the step's paths with the learned potential PET-MAD and D3(BJ) (173 atoms): 6,324 s on 16 vCPUs (AMD EPYC).", "searches for saddles and their ends with a learned potential, and not DFT, 3 runs (173 atoms): 17 to 378 s each on one shared H100.", "turning groups about their bonds, with no energies: 4 s on 4 vCPUs (AMD EPYC).", "r²SCAN+rVV10 search for saddles and their ends in our DFT code, with the learned potential PET-MAD choosing the steps (173 atoms): 2,915 s on 16 vCPUs (Intel Xeon).", "rev-vdW-DF2 single point of a molecule in our DFT code, with a search for lower electronic states, 2 runs (2 to 3 atoms): 11 to 31 s each on 8 vCPUs (AMD EPYC, AMD EPYC 9755).", "RPBE single point of a molecule in our DFT code, with a search for lower electronic states, 2 runs (2 to 3 atoms): 5 to 6 s each on 8 vCPUs (AMD EPYC, AMD EPYC 9755).", "HSE06-D3(BJ) single point of a molecule in our DFT code, with a search for lower electronic states, 2 runs (2 to 3 atoms): 11 to 12 s each on 8 vCPUs (AMD EPYC, AMD EPYC 9755).", "ωB97M-V single point of a molecule in our DFT code, with a search for lower electronic states, 2 runs (2 to 3 atoms): 34 to 39 s each on 8 vCPUs (AMD EPYC, AMD EPYC 9755).", "rev-vdW-DF2 single point in our DFT code, with a search for lower electronic states (170 atoms): 199 s on 16 vCPUs (Intel Xeon).", "RPBE single point in our DFT code, with a search for lower electronic states (170 atoms): 45 s on 16 vCPUs (AMD EPYC).", "HSE06-D3(BJ) single point in our DFT code, with a search for lower electronic states (170 atoms): 18 s on one H100.", "ωB97M-V single point in our DFT code, with a search for lower electronic states (170 atoms): 35 s on one H100.", "rev-vdW-DF2 single points on 4 structures in our DFT code, with a search for lower electronic states (173 atoms): 217 s on 16 vCPUs (AMD EPYC).", "RPBE single points on 4 structures in our DFT code, with a search for lower electronic states (173 atoms): 238 s on 16 vCPUs (Intel Xeon 6975P-C).", "HSE06-D3(BJ) single points on 4 structures in our DFT code, with a search for lower electronic states (173 atoms): 65 s on one H100.", "ωB97M-V single points on 4 structures in our DFT code, with a search for lower electronic states (173 atoms): 132 s on one H100.", "r²SCAN+rVV10 force constants by finite differences in our DFT code, 5 runs (170 to 173 atoms): 1,037 to 2,332 s each on 16 vCPUs (AMD EPYC, Intel Xeon, Intel Xeon 6975P-C).", "r²SCAN+rVV10 force constants by finite differences in our DFT code, 2 runs (2 to 3 atoms): 35 to 39 s each on 8 vCPUs (AMD EPYC, AMD EPYC 9755)."]}